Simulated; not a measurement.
{"formula": "Zr5Sb3Se", "space_group": "P6_3/mcm", "property": "electric field gradients and quadrupole couplings", "method": {"name": "r²SCAN", "program": "dft", "known_error": "In our tests on 74 crystals, 83 quadrupole couplings of various elements lay typically 10% from the measured ones, and within 25% four times in five, though small ones can be far off."}, "notes": ["The gradients are for atoms at rest. Vzz is the tensor's principal value of largest size. A coupling is the size of eQVzz/h, for the isotope's tabulated quadrupole moment Q (Stone, IAEA, INDC(NDS)-0833, 2021). A site's number counts its element's sites in the structure's order.", "Spin–orbit coupling is left out, which can move the gradients at and beside Sb. In our tests it moved some heavy elements' by next to nothing, and Bi's in Bi₂Se₃ by over half."], "caution": "Some of these results are doubtful; see the notes after them.", "structure": {"cell": {"a": 8.568, "c": 6.099}, "sites": [["Zr", "4d", "1/3", "2/3", 0], ["Zr", "6g", 0.2636, 0, 0.25], ["Sb", "6g", 0.6056, 0, 0.25], ["Se", "2b", 0, 0, 0]], "relaxed_in": "r²SCAN", "starting_structure": "a calculated one from the Materials Project"}, "values": {"sites": {"Zr1": {"Vzz_1e21_V_per_m2": -2.83, "asymmetry": 0.0, "isotope": "91Zr", "quadrupole_coupling_size_MHz": 12.1, "highest_NQR_line_MHz": 3.62}, "Zr2": {"Vzz_1e21_V_per_m2": 6.57, "asymmetry": 0.19, "isotope": "91Zr", "quadrupole_coupling_size_MHz": 28.0, "highest_NQR_line_MHz": 8.33}, "Sb": {"Vzz_1e21_V_per_m2": 12.5, "asymmetry": 0.19, "Vzz_axis": "along c", "isotope": "121Sb", "quadrupole_coupling_size_MHz": 164, "highest_NQR_line_MHz": 48.8}, "Se": {"Vzz_1e21_V_per_m2": -7.99, "asymmetry": 0.0}}}, "ground_state": {"method": "r²SCAN", "program": "dft", "energy_above_hull_meV_per_atom": 33, "magnetic_order": "none"}, "notes_on_the_results": {"notes": ["By Löwdin's projections, Sb's p orbital along the axis of Vzz holds 1.19 electrons, and the two across it 1.25 each on average. These counts move charge from anions to cations, so they compare only between sites with like neighbours, and to about 0.03 electron. In our tests an imbalance of under 0.2 electron followed the gradient poorly.", "At Zr1, Zr2 and Se, a coarser mesh of k-points may change the gradient by up to a quarter, or by 0.04 × 10²¹ V/m² where it is small."]}, "run_times": {"this_property": ["r²SCAN single point with electric field gradients (18 atoms, 704 k-points): 16 s on 16 vCPUs (AMD EPYC).", "r²SCAN single point with electric field gradients (18 atoms, 288 k-points): 31 s on 4 vCPUs (AMD EPYC).", "r²SCAN single point (18 atoms, 288 k-points): 37 s on 4 vCPUs (AMD EPYC).", "Together these used 8.8 vCPU-minutes."]}}